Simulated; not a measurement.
{"formula": "Mn2Pd8S", "space_group": "Immm", "property": "altermagnetism and spin splitting", "method": {"name": "r²SCAN", "program": "dft", "known_error": "Its classing of a given order agreed with a second analysis for all 137 antiferromagnets in our tests, so it is as sure as the calculated order and structure."}, "notes": ["The remaining notes are on the crystal's structure and ground state.", "A non-collinear magnetic order, of which none was calculated, may be lower.", "r²SCAN can give a metal moments that are too large, or that the real one lacks, and can choose the wrong order."], "structure": {"cell": {"a": 4.489, "b": 5.599, "c": 13.278}, "sites": [["Mn", "4i", 0, 0, 0.1874], ["Pd", "4g", 0, 0.246, 0], ["Pd", "4j", 0.5, 0, 0.3111], ["Pd", "8l", 0, 0.2577, 0.3666], ["S", "2c", 0.5, 0.5, 0]], "relaxed_in": "r²SCAN", "starting_structure": "a calculated one from the Alexandria database"}, "values": {"is_altermagnet": false, "largest_spin_moment_within_a_sphere_μB": 4.23}, "ground_state": {"method": "r²SCAN", "program": "dft", "energy_above_hull_meV_per_atom": 49, "magnetic_order": "antiferromagnetic"}, "notes_on_the_results": {"notes": ["In the calculated order, spins are parallel out to 4.49 Å, and opposed in all of the Mn–Mn pairs at 4.98 Å and in none at 5.60 Å. The real crystal's pattern can be another.", "It isn't an altermagnet, since a translation takes one spin's atoms to the other's, which makes the two spins' bands the same at every k-point. None of the orders that were searched is one.", "The remaining notes are on the crystal's structure and ground state.", "Another structure of this formula, one built by analogy with a form of Pd₈In₂Se, in space group P4/mmm, lies 48 meV per atom below the crystal."]}}